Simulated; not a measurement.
{"formula": "Sn2P2Se6", "space_group": "P2_1/c", "property": "relaxed structure and ground state", "method": {"name": "r²SCAN0", "program": "dft", "in_general": "The crystal is relaxed with density functional theory in a plane-wave PAW code, using r²SCAN0, a hybrid of r²SCAN with a quarter of exact exchange, with spin. DFT starts from a learned potential's guess (PET-MAD or PET-OMat) where that lies near the starting structure, and from the starting structure too where the guess goes far. A few collinear magnetic orders are tried wherever a moment survives, and the relaxation keeps the starting symmetry unless such an order lowers it. All this is at 0 K, for perfectly ordered crystals, without zero-point energy, spin–orbit coupling, a Hubbard U or long-range dispersion forces. Here r²SCAN relaxes each crystal first and searches its magnetic orders. r²SCAN0 then relaxes it again on a coarser k-mesh, and its energy is corrected to the usual mesh by the change that r²SCAN shows between the two. In HSE06, where we tested it, that leaves an error of about 2 meV per atom in an insulator, and up to 20 in a metal. Where both functionals give a crystal no moments and a gap of over 0.15 eV, and r²SCAN shows that the coarser mesh displaces its structure, that is corrected in the same way.", "caveats": ["Here k is in the reciprocal axes of the conventional cell. r²SCAN0 is meant for wide gaps. In our tests, those that it put under 5 eV were 0.8 eV too wide on average."]}, "notes": ["Its formula, as written here, counts as 2 formula units."], "caution": "Some of these results are doubtful; see the notes after them.", "values": {"volume_Å3_per_atom": 27.09, "density_g_per_cm3": 4.74, "formation_energy_eV_per_atom": -0.3, "band_gap_eV": 2.79, "least_direct_gap_eV": 2.95, "magnetic_order": "none"}, "structure": {"cell": {"a": 6.855, "b": 7.947, "c": 12.037, "beta": 124.29}, "sites": [["Sn", "4e", 0.2444, 0.1452, 0.2898], ["P", "4e", 0.1205, 0.6002, 0.0692], ["Se", "4e", 0.1039, 0.1991, 0.9411], ["Se", "4e", 0.297, 0.6896, 0.9745], ["Se", "4e", 0.3642, 0.0098, 0.766]], "relaxed_in": "r²SCAN0", "starting_structure": "a measured one from the Crystallography Open Database", "before_relaxation": {"space_group": "P2_1/c", "cell": {"a": 6.81, "b": 7.679, "c": 11.706, "beta": 124.47}, "sites": [["Sn", "4e", 0.2158, 0.1251, 0.254], ["P", "4e", 0.1249, 0.6062, 0.0649], ["Se", "4e", 0.1083, 0.1916, 0.944], ["Se", "4e", 0.2862, 0.6979, 0.9585], ["Se", "4e", 0.3787, 0.0075, 0.7693]]}}, "measured": ["Measured at an unlisted temperature: a = 6.810 Å, b = 7.679 Å, c = 11.706 Å and β = 124.47° (Soviet Physics, Crystallography 33, 761, 1988; COD 1540830). The relaxed volume is 7.3% larger. In the measured cell, the relaxed fractional coordinates put the farthest atom 0.38 Å from its measured place."], "notes_on_the_results": {"notes": ["Relaxed Sn₂P₂Se₆ (its formula unit is taken as SnPSe₃): space group P2_1/c, 20 atoms in the primitive cell, 27.09 Å³ per atom, 4.74 g/cm³", "Neighbours: Sn has 5 Se (3 at 2.78 to 2.92 and 2 at 3.35 Å) [1 more Se at 3.51 Å]. P has 3 Se (2 at 2.17 and 1 at 2.20 Å) and 1 P at 2.22 Å. Se1 has 1 P at 2.17 Å and 1 Sn at 2.78 Å (P–Se–Sn 98°). Se2 has 1 P at 2.20 Å and 2 Sn at 2.83 and 3.35 Å. Se3 has 1 P at 2.17 Å and 2 Sn at 2.92 and 3.35 Å. The shortest Sn–P distance is 3.69 Å.", "DFT ends in this structure from the starting structure. From a learned potential's guess it ends in another form, which isn't clearly lower. The other start was tried in r²SCAN alone.", "Formation energy: −0.300 eV per atom, from grey Sn (space group Fd-3m), black P (space group Cmce; measured enthalpies usually start from red P or else from white P, which lies higher) and trigonal Se (space group P3_121).", "Magnetism: no moments.", "r²SCAN had relaxed the crystal to 27.00 Å³ per atom.", "Band gap (r²SCAN0): 2.79 eV, indirect, from a point near k = (0, 0.29, 0) to the zone-boundary point k = (0.5, 0, 0). The least direct gap is 2.95 eV, at the zone-boundary point k = (0.5, 0, 0). On this structure r²SCAN's gap is 1.63 eV, and its least direct gap is 1.74 eV. Here k is in the reciprocal axes of the conventional cell. r²SCAN0 is meant for wide gaps. In our tests, those that it put under 5 eV were 0.8 eV too wide on average."]}, "run_times": {"this_calculation": ["r²SCAN single point, 3 runs (20 atoms): from 13 s (72 k-points) to 18 s (24 k-points, spin-polarised) on 16 vCPUs, summing to 48 s.", "r²SCAN single point, 2 runs (20 atoms): 8 s (12 k-points) and 21 s (24 k-points, spin-polarised) on 4 vCPUs (AMD EPYC).", "r²SCAN relaxation, 4 runs (20 atoms): from 12 s (72 k-points, 2 steps) to 51 s (24 k-points, 9 steps) on 16 vCPUs (AMD EPYC), summing to 93 s.", "r²SCAN0 relaxation (20 atoms, 12 k-points, 8 steps): 2.1 min on 16 vCPUs (Intel Xeon).", "r²SCAN single point with band energies, 2 runs (20 atoms, 24 k-points): 9 s (bands at 26 k-points) and 16 s (bands at 54 k-points) on 16 vCPUs (Intel Xeon).", "r²SCAN0 single point with band energies (20 atoms, 24 k-points, bands at 6 k-points): 2.4 min on 32 vCPUs (Intel Xeon).", "Together these used 2.6 vCPU-hours."]}}